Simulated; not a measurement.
{"film": "amorphous InGaZnO₄ of low density (5.24 g/cm³)", "defect": "one added H", "method": "Plane-wave PAW DFT in VASP 6.6.1, with the potentials In_d, Ga_d_GW, Zn, O and H, at 450 eV, in a periodic amorphous cell of about 72 metal atoms, made self-consistent at the one k-point (¼, ¼, ¼). Each run begins with a rough one in PBEsol, which in a charged cell gives a BRMIX warning, as it starts from neutral atoms. Every run is a single point at a structure that r²SCAN relaxed in our DFT code, in a cell that a learned potential had quenched. A defect's structure is a minimum from a search about one site. It needn't be the lowest there, nor its charge the stable one. The cell has one defect for about 100 O, and a uniform background cancels any charge. Its O are matched to the perfect film's by the least movement, which also names any vacant site, and a distance from the defect is from the nearest of that site and its H. r²SCAN and LAK are meta-GGAs, and HSE06 is a screened hybrid. A shift is a core electron's binding energy, as XPS sees it, less its element's mean in the perfect cell. An initial-state shift has no hole, and is that of the depth of r²SCAN's 1s level, for the metals too. A shift with the hole comes from the cost in total energy of taking an electron from one atom's O 1s, In 3d, Ga 2p or Zn 2p shell and out of the cell, while the valence electrons relax, without spin, and the atoms and the other core electrons are held. That cost less the 1s level's depth is set against its mean over eight O, or two atoms of that metal, drawn at random from the perfect cell, and the difference is added to the initial-state shift. A defect's cell is aligned with the perfect one on the levels of the half of the atoms that lie furthest from the defect. The atoms described are any hydroxyl's O, the nearest metal to any H on metal and, where electrons are trapped, the nearby metal or pair of metals whose spheres gain most s electrons in r²SCAN. Beside an H, those must also match the metals that hold the electrons in our DFT code. If that leaves no O or no metal, the most changed one is added, which is that within 4 Å whose 1s level the defect moves most, up or down. In, Ga and Zn count as bonded to O within 2.65, 2.35 and 2.5 Å, and to H within 2.45, 2.2 and 2.25, and H to O within 1.3.", "film's_making": "The film is modelled by 8 cubic, periodic and stoichiometric cells of 168 atoms, with no surface and no hydrogen of their own. A learned potential cooled each from a melt, at 10 K/ps from 1,900 to 700 K, in a swollen box that it then released, which left it less dense, with wider voids. r²SCAN relaxed the cells to zero pressure, though a cube keeps a shear stress of about 1 GPa, and aged them: it put a vacancy (neutral, and +2) or a proton at each O, or a hydride beside each metal atom, relaxed, undid that and relaxed again, and kept any form that was over 0.04 eV lower with no O–O or metal–metal bond. A wider search can still find lower ones. A sputtered or ALD film isn't made so, and its structure may differ.", "known_errors": "An initial-state shift can have the wrong sign beside a defect: in our first 450 or so defects, r²SCAN's hole added 0.4 to 1.0 eV at a hydroxyl, and took 0.3 to 1.0 eV from a metal with trapped electrons, 0.2 ± 0.1 from a hydride's metal and 0.1 ± 0.2 from an O beside a vacancy. Beside a charged defect that was alone, with no free carriers, the shifts would be roughly 0.2 eV higher for each positive charge and lower for each negative one, which can be 100% of them, and that isn't added. The few drawn atoms leave the zero of the shifts with a hole unsure by about 0.04 eV, or 8% of a shift of 0.5 eV. In five defects' cells, a cutoff of 600 eV or four k-points moved r²SCAN's shifts by at most 0.01 eV, or 2% of their mean size. Between gases, such shifts were within about 5% of those of PySCF with all electrons, though each metal had only two or three gases. No larger cell was tried, and no second code has repeated a film.", "lab_check": "Against hydroxyls' measured O 1s shifts in eight crystalline hydroxides and oxyhydroxides, r²SCAN's were 14% (0.16 eV) off on average, mostly too small, which passes our bar of 25%. LAK's and HSE06's were 12% off. In amorphous InGaZnO₄, ZnGa₂O₄ and ZnAl₂O₄, seven separations of O 1s from a metal's line, less the same in that metal's own oxide, were 92% (0.23 eV) off in r²SCAN, which misses that bar, though the sources themselves scatter by 0.1 to 0.3 eV. The shifts of metal–metal bonds in GaSe and InSe had the right sign and were 33% too small, but are too few for a test. No shift at a vacancy or a hydride was checked.", "series": "XPS shifts: added H atoms in amorphous InGaZnO₄ of low density (5.24 g/cm³)", "cell": {"name": "cell 1, site 125", "atoms_with_no_defect": "In24 Ga24 Zn24 O96", "side_Å": 13.43, "film's_density_g/cm³": 5.24}, "charge": "−1", "hydrogen_is": "a hydroxyl", "atoms_within_4_Å_of_the_defect_or_described_below,_by_their_numbers_in_this_cell,_xyz_in_Å": "H 168: 0.00 0.00 0.00; O 111: -0.33 -0.63 -0.66; O 166: 2.12 -1.07 0.85; Zn 56: -2.26 -1.13 -0.21; In 5: 1.00 -2.42 -0.42; Zn 68: 0.46 -0.20 -2.64; O 160: -0.95 2.61 -0.13; O 112: 0.02 1.77 -2.38; Ga 44: -1.76 1.84 -1.56; O 125: -2.87 0.57 -0.88; Zn 53: 0.80 2.94 -0.92; In 4: 3.08 0.67 1.09; O 141: 1.85 -1.52 -2.34; O 122: 2.50 2.31 -0.19; O 157: -2.68 -2.16 1.31; O 147: 2.38 1.03 3.01; O 114: -1.23 -0.45 -3.77; O 133: 1.30 -3.49 1.46; In 2: -1.11 -3.95 -1.84", "about_this_form": ["A wider search in r²SCAN has since found a lower form at this site and charge.", "Its H is bonded as at charge +1, and metals nearby trap the two further electrons. Except in Ga-rich films with no In, such forms nearly always lie over their site's form at +1 in HSE06, even with the Fermi level at the conduction edge.", "The film doesn't go back once this defect is undone, so its changes include a lasting rearrangement."], "atoms": [{"line": "O 1s of atom 111", "is": "a hydroxyl's O", "neighbours_(and_how_many_O_each_metal_has)": "Zn at 2.04 Å (4 O), Zn at 2.18 Å (5 O), In at 2.24 Å (5 O); H at 0.968 Å", "from_the_defect_Å": 0.97, "in_the_perfect_film": "Zn at 1.96 Å (4 O), In at 2.05 Å (5 O), In at 2.12 Å (5 O)", "moved_from_there_Å": 1.86, "initial-state_shift_in_r²SCAN_eV": 0.69, "of_which_the_change_from_the_perfect_film_eV": 0.87, "shift_with_the_hole_eV": {"r²SCAN": 1.29, "LAK": 1.38, "HSE06": 1.27}}, {"line": "In 3d of atom 2", "is": "a metal with a share of the trapped electrons", "neighbours": "O at 2.16, 2.19, 2.35 and 2.44 Å; nearest metal In at 2.97 Å", "from_the_defect_Å": 4.5, "in_the_perfect_film": "O at 2.10, 2.12, 2.12, 2.22 and 2.25 Å; nearest metal Zn at 3.04 Å", "moved_from_there_Å": 0.4, "s_electrons_gained_in_r²SCAN": 0.17, "initial-state_shift_in_r²SCAN_eV": -0.04, "of_which_the_change_from_the_perfect_film_eV": -0.07, "shift_with_the_hole_eV": {"r²SCAN": -0.6, "LAK": -0.61, "HSE06": -0.68}}], "other_atoms_within_4_Å": {"columns": "the atom (and its neighbours), its distance from the defect in Å, its initial-state shift in r²SCAN, and the change in that from the perfect film, in eV", "rows": ["O 166 (In2Zn) 2.52 -0.73 -0.29", "Zn 56 (4 O) 2.54 -0.35 0.10", "In 5 (5 O) 2.65 -0.25 0.18", "Zn 68 (5 O, was 4 O) 2.69 0.07 -0.45", "O 160 (Ga2Zn) 2.78 0.09 0.04", "O 112 (InGaZn2) 2.96 0.33 -0.17", "Ga 44 (4 O) 2.99 0.19 -0.01", "O 125 (GaZn2) 3.05 -0.34 -0.38", "Zn 53 (4 O) 3.18 -0.01 -0.06", "In 4 (4 O, was 5 O) 3.34 0.09 0.01", "O 141 (InGaZn) 3.34 -0.36 -0.36", "O 122 (InGaZn2) 3.40 0.73 0.05", "O 157 (InGaZn) 3.68 -0.56 0.01", "O 147 (InGaZn) 3.97 0.09 0.12", "O 114 (InGaZn2) 3.99 0.14 -0.16", "O 133 (InGaZn) 4.00 -0.66 -0.28"]}, "initial-state_shifts_in_r²SCAN_of_the_cell's_95_O_other_than_a_hydroxyl's": {"mean_change_from_the_perfect_film_of_the_10_within_4_Å_eV": -0.14, "greatest_eV": {"here": 0.73, "at_the_same_sites_in_the_perfect_film": 0.74}, "number_over_+0.8_eV": {"here": 0, "at_the_same_sites_in_the_perfect_film": 0}}, "rough_addition_to_the_shifts_beside_the_defect_if_it_were_alone,_with_no_background_or_free_carriers,_as_a_point_charge_in_the_film's_calculated_static_permittivity_eV": -0.25, "mean_seconds_for_one_hole_on_16_vCPUs,_with_the_last_two_starting_from_r²SCAN's_orbitals": {"the start in PBEsol": 265, "r²SCAN": 500, "LAK": 572, "HSE06": 3126}, "run_times": ["r²SCAN ground state, with core levels and field gradients, in VASP, 2 runs (168 to 169 atoms): 1,010 to 1,159 s each on 16 vCPUs (AMD EPYC).", "single points with a core hole in r²SCAN, then LAK, then HSE06, in VASP, 2 runs (169 atoms): 3,736 to 5,195 s each on 16 vCPUs (AMD EPYC).", "LAK ground state, with core levels and field gradients, in VASP (169 atoms): 587 s on 16 vCPUs (AMD EPYC).", "HSE06 ground state, with core levels and field gradients, in VASP (169 atoms): 3,121 s on 16 vCPUs (AMD EPYC)."]}